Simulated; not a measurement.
{"formula": "Nb2MnFe", "space_group": "Fm-3m", "property": "magnetic ground state among collinear orders", "method": {"name": "r²SCAN", "program": "dft", "known_error": "On metals of V to Ni other than oxides and halides in our tests, it told rightly whether a magnet has a net moment or is an antiferromagnet in 82 of 96, made strong magnets' net moments 14% too large on average, and gave moments to 13 of 22 that have no magnetic order. Its competing phases and elements may have used any of our builds. Put on one zero, their energies agreed within 0.13 meV per atom in nine of ten, but about one magnetic run in fifty ended in another state."}, "notes": ["The moments are spins alone, and a site's is that within a sphere whose radius is about 0.4 of its atom's shortest bond.", "r²SCAN puts the magnetic metals Cr, Fe and Co too low in energy beside many of their compounds, so one that has been made can seem unstable, most of all where that element is among its competing phases.", "Plain r²SCAN's moments in the antiferromagnetic metals that we tested were about right where the measured ones are large, but 1 to 2 μB too high where those are about 2 μB or less. Plain r²SCAN also gives moments, small or large, to many metals that have no magnetic order."], "caution": "Some of these results are doubtful; see the notes after them.", "structure": {"cell": {"a": 6.125}, "sites": [["Nb", "8c", 0.25, 0.25, 0.25], ["Mn", "4a", 0, 0, 0], ["Fe", "4b", 0.5, 0.5, 0.5]], "relaxed_in": "r²SCAN", "starting_structure": "a calculated one from the Alexandria database"}, "values": {"magnetic_order": "antiferromagnetic", "kind_of_order_is_decided_in_this_method": true, "net_moment_μB_per_formula_unit": 0.0, "site_moments_μB": {"Mn": [0.26, -0.26], "Fe": [1.79, -1.79]}, "list_of_orders": [{"order": "the ground state's order (spins opposed in 2/3 of the Fe–Fe pairs at 4.33 Å and none at 6.13 Å)", "energy_meV_per_magnetic_atom": -23}, {"order": "parallel spins", "energy_meV_per_magnetic_atom": 0}, {"order": "spins opposed in 2/3 of the Fe–Fe pairs at 4.33 Å and 1/3 at 6.13 Å", "energy_meV_per_magnetic_atom": 0.5}, {"order": "spins opposed in half of the Fe–Fe pairs at 4.33 Å and all at 6.13 Å", "energy_meV_per_magnetic_atom": 39}]}, "ground_state": {"method": "r²SCAN", "program": "dft", "energy_above_hull_meV_per_atom": 102}, "notes_on_the_results": {"notes": ["By their coarse meshes of k-points, the list's energies can be several meV off.", "Spins are opposed in 2/3 of the Fe–Fe pairs at 4.33 Å and in none at 6.12 Å. The spins form alternating (100) layers, 3.1 Å apart.", "This is the lowest state found from 13 collinear starts. The list's distances and energies, per Fe, are from rougher runs with fewer k-points, on the structure relaxed from parallel spins. With the two compared states relaxed and with the full k-points, this state lies 24 meV per Fe below parallel spins. The list leaves out the state without moments, which lies at +347."]}}